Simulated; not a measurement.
{"step": "CH3OH* → CH2OH* + H*", "covered_by": "O*, 10 in the cell, or 9.7 a nm²", "face": "Ir(111)", "about": "Part of a network of reactions for the thermal atomic layer deposition of Ir on itself. The slab was cut from the crystal at rev-vdW-DF2's lattice (a = 3.859 Å), and is 11.1 Å thick, with its lowest 67% of atoms held. In rev-vdW-DF2's tests of this slab with Cl, CO and an adatom, a finer k-mesh than the energies' moved an energy of adsorption by up to 0.02 eV (1.0%), a wider cell (where the site was the same) by 0.05 eV (2.3%), and more held layers by 0.06 eV (2.9%), where the percentages are of those energies' mean size.", "method": "Plane-wave PAW DFT in our DFT code. rev-vdW-DF2 made the structures and vibrations, from starts that learned potentials proposed, and r²SCAN+rVV10, optB88-vdW and RPBE are single points on those structures. optB88-vdW is close kin to rev-vdW-DF2, so their agreement shows little. RPBE has no dispersion, so it binds large fragments too weakly, to the slab and to each other. A star marks what is adsorbed. Energies are electronic, with no zero-point energy unless they say so. PET-MAD ran with D3 dispersion. The slab is Ir96, with its lowest 64 atoms held, in a cell of 1.03 nm² by 27.5 Å, with a dipole correction. Its k-mesh is 2×2 shifted for structures and 3×3 shifted for energies, which are extrapolated from a Gaussian smearing of 0.2 eV. Each energy had a search for lower electronic states. rev-vdW-DF2's also tested for a magnet, and the other methods have spin only where it found one. In a bond or a structure the slab's atoms are marked (s) and the layer's (l), and z is from the slab's highest atom under the layer alone. Atoms count as bonded within 1.22 times the sum of their covalent radii plus 0.1 Å, and hollows of different stacking aren't told apart. Wavenumbers are with the slab held still, so by the reduced mass the stretch of a bond to one of its atoms is too low, by up to about half where that atom is much the lighter. The layer is held still too, so the stretch of a heavy atom's bond to one of its light atoms can be several times too low. The layer's copies are spectators, and whatever the equation names is added to them. Every structure has that same count, which stay whole on the slab but are arranged anew, and its energy is taken against the layer alone, as its own search arranged it, which needn't be the lowest way. What is added can squeeze the spectators into the rest of a small cell, which can cost more than on a wide face at this coverage. Only a metal atom that is added, bare or in a complex, may bond to spectators, and not if one of its ligands is their like. Any other bond to one counts as another species, and so as another step. Whether such a layer would form, or last at a process's temperature, isn't tested here. Each reactant and product is at its lowest found, in a cell of its own with the whole layer.", "the_layer_alone_in_rev-vdW-DF2": {"copies_by_their_bonds": {"O to 3 Ir": 10}}, "search": "The learned potential PET-MAD began 18 scans and 40 guesses with the bonds half made, tried tops in 112 further arrangements of the spectators, and refined the lowest. DFT tried 2 of its lowest paths, and a lower one may exist. Moves between sites, of the spectators too, are taken to be faster than the step.", "known_errors": ["Against 15 barriers of small molecules on Ru, Rh, Ir and NiAl, derived from measurements (three are those of functionals that match molecular beams, one of them RPBE), the mean absolute error was 0.41 eV (46% of the mean size) in rev-vdW-DF2, 0.50 (55%) in r²SCAN+rVV10, 0.35 (39%) in optB88-vdW and 0.16 (18%) in RPBE. On average rev-vdW-DF2 put the 7 from the gas 0.56 eV (77%) too low, the 5 splittings on the surface 0.29 eV (31%) too low and the 3 recombinations 0.28 eV (22%) too high. In rev-vdW-DF2, 29 differences between them of over 0.2 eV (0.87 on average) were 58% off, and 86% had the right sign. So rev-vdW-DF2 missed our pass mark (0.2 eV and 25%, with differences under 50% off and 85% right in sign). RPBE met it. Trends between faces are barely tested. No measured case had a halogen, a precursor or a large ligand, or was on Mo or a silicide.", "That check is of clean faces. Among spectators only two values were checked, water's binding among O on Ru and CO's barrier to burning among O on Rh (with 0.44 of a layer, against the measured 0.5), and the mean absolute error was 0.18 eV (20% of the mean size) in rev-vdW-DF2, 0.33 (37%) in r²SCAN+rVV10, 0.18 (21%) in optB88-vdW and 0.27 (30%) in RPBE. These are too few for a pass.", "A lower arrangement may exist. A fragment that is no step's reactant has seldom had such a start.", "Of 161 random states and tops on covered faces, a search twice as long from another seed found one lower by over 0.1 eV for 29 (18%), by 1.12 eV at most, and only a higher one for 25. It found one for 1 of the 2 that had none.", "In 14 random cases with no spin in the narrower cells, VASP's r²SCAN+rVV10 gave the saddles' heights over their two ends within 0.008 eV of this program's on average (1.0% of their mean size), and 0.04 eV at worst."], "outcome": "The top is a saddle that was converged on DFT's forces, with a negative curvature along its mode. DFT relaxations from its two sides gave the structures before and after it. Those could stop at 0.05 eV/Å, so either may be a shelf and no true minimum.", "top_above_the_reactants_eV": {"covered": {"r²SCAN+rVV10": 1.41, "optB88-vdW": 1.4, "RPBE": 1.35}, "clean": {"rev-vdW-DF2": 0.72, "r²SCAN+rVV10": 0.75, "optB88-vdW": 0.81, "RPBE": 0.75}}, "top_above_the_free_molecule_eV": {"covered": {"r²SCAN+rVV10": 0.55, "optB88-vdW": 0.73, "RPBE": 1.53, "signs": "agree"}, "clean": {"rev-vdW-DF2": 0.02, "r²SCAN+rVV10": -0.15, "optB88-vdW": 0.08, "RPBE": 0.71}}, "top_above_the_products_eV": {"covered": {"r²SCAN+rVV10": 0.79, "RPBE": 0.58}, "clean": {"rev-vdW-DF2": 0.95, "r²SCAN+rVV10": 1.07, "optB88-vdW": 0.97, "RPBE": 0.76}}, "reaction_energy_eV": {"covered": {"rev-vdW-DF2": 0.64, "r²SCAN+rVV10": 0.62, "optB88-vdW": 0.73, "RPBE": 0.77, "range": "0.15 eV, 22% of their mean size (0.11 eV without RPBE)", "signs": "agree"}, "clean": {"rev-vdW-DF2": -0.22, "r²SCAN+rVV10": -0.32, "optB88-vdW": -0.16, "RPBE": -0.01}}, "rise_of_the_top_from_the_clean_face_eV": {"r²SCAN+rVV10": 0.7, "RPBE": 0.83, "signs": "agree"}, "rates": {"about": "By transition-state theory, at kT/h over the highest in free energy of the top and the two sides, with no tunnelling, diffusion or count of equivalent paths. Where two fragments meet, a constant is per site, and is to be multiplied by both coverages. The adsorbate's atoms vibrate harmonically on a rigid slab, with imaginary modes and those under 50 cm⁻¹ raised to that, which understates the entropy of what is loosely bound. They leave out the layer's own vibrations and the entropy of its arrangements.", "°C": [200, 300, 400], "forward": {"rev-vdW-DF2_zero_point_change_to_the_top_eV": -0.16, "rev-vdW-DF2_prefactor_over_the_top_at_300_°C_per_s": "4.9e+12", "log10_rate_constant_per_s": {"rev-vdW-DF2": [0.6, 2.7, 4.3], "r²SCAN+rVV10": [-0.7, 1.7, 3.4], "optB88-vdW": [-0.6, 1.8, 3.5], "RPBE": [-0.1, 2.2, 3.8], "range": [1.3, 1.0, 0.9], "range_without_RPBE": [1.3, 1.0, 0.9]}}, "backward": {"rev-vdW-DF2_zero_point_change_to_the_top_eV": -0.05, "rev-vdW-DF2_prefactor_over_the_top_at_300_°C_per_s": "1.7e+13", "log10_rate_constant_per_s": {"rev-vdW-DF2": [6.8, 8.0, 8.8], "r²SCAN+rVV10": [5.3, 6.8, 7.8], "optB88-vdW": [6.6, 7.8, 8.7], "RPBE": [7.6, 8.6, 9.3], "range": [2.3, 1.8, 1.5], "range_without_RPBE": [1.5, 1.2, 1.0]}}, "from_the_gas": {"about": "Of an ideal gas that is trapped at every collision, and then either leaves or takes this step, on 15 sites a nm². It assumes a free way to where the path begins, which may be a ready hole in the layer, so the real chance may be orders of magnitude lower.", "collisions_per_site_and_s_at_10_Pa": [14000.0, 13000.0, 12000.0], "log10_chance_per_collision_if_the_way_in_is_free": {"rev-vdW-DF2": [-10.4, -9.1, -8.2], "r²SCAN+rVV10": [-9.0, -8.0, -7.3], "optB88-vdW": [-11.0, -9.7, -8.7], "RPBE": [-19.5, -16.7, -14.7], "range": [10.5, 8.7, 7.4], "range_without_RPBE": [2.0, 1.7, 1.4]}}}, "in_rev-vdW-DF2": {"apart": {"CH3OH*": "O to 1 Ir", "CH2OH*": "C to 1 Ir", "H*": "H to 1 Ir"}, "along_the_path": {"before": {"eV_against_the_top_on_the_structures_mesh": -0.6, "parting_C1–H2_Å": 1.18, "bonded": "H to 1 Ir"}, "top": {"eV_against_the_top_on_the_structures_mesh": 0.0, "parting_C1–H2_Å": 1.75, "bonded": "C to 1 Ir; H to 1 Ir"}, "after": {"eV_against_the_top_on_the_structures_mesh": -0.39, "parting_C1–H2_Å": 2.54, "bonded": "C to 1 Ir; H to 1 Ir"}}, "at_the_top": {"bonds_to_the_slab_Å": {"C1–Ir(s)": [2.47], "H2–Ir(s)": [1.63]}, "own_bonds_Å": {"C1–H3": 1.1, "C1–H4": 1.09, "C1–O5": 1.34, "O5–H6": 0.99}, "bader_charge_e": 0.29, "bader_charges_e": {"C1": 0.56, "H2": 0.02, "H3": 0.09, "H4": 0.09, "O5": -1.07, "H6": 0.6}, "work_function_eV": {"the_layer_alone": 6.36, "with_it": 5.88}, "wavenumbers_cm-1": "648i 76 115 137 207 308 422 668 810 1070 1130 1212 1384 1438 1948 2988 3073 3361", "to_the_nearest_spectators_Å": ["H6–O(l) 1.85", "H6–O(l) 2.95", "H4–O(l) 3.04"]}}, "notes": ["In RPBE the reactant lies above the free molecule at this structure, so barriers and rates from that state mean little there."], "run_times": ["a search for a fragment's layers with the learned potential PET-MAD (114 atoms): 1,346 s on 16 vCPUs (AMD EPYC).", "anneals by molecular dynamics, and relaxations with a learned potential, and not DFT (106 atoms): 139 s on one shared H100.", "relaxations with a learned potential, and not DFT (106 atoms): 1 s on one shared H100.", "rev-vdW-DF2 relaxation of a slab in our DFT code, 5 runs (106 atoms): 68 to 123 s each on 16 vCPUs (AMD EPYC, Intel Xeon).", "rev-vdW-DF2 single point on a slab in our DFT code, with a search for lower electronic states, 3 runs (106 to 112 atoms): 48 to 523 s each on 16 vCPUs (AMD EPYC).", "a search for a fragment's poses with the learned potential PET-MAD (102 atoms): 256 s on 16 vCPUs (AMD EPYC).", "a search for a step's saddles with the learned potential PET-MAD, 2 runs (102 to 112 atoms): 1,053 to 2,561 s each on 16 vCPUs (AMD EPYC).", "a search for a fragment's poses among spectators with the learned potential PET-MAD (112 atoms): 634 s on 16 vCPUs (Intel Xeon).", "rev-vdW-DF2 search for a saddle and its ends in our DFT code, with the learned potential PET-MAD choosing the steps (112 atoms): 2,407 s on 16 vCPUs (Intel Xeon).", "r²SCAN+rVV10 single point on a slab in our DFT code, with a search for lower electronic states, 2 runs (106 to 112 atoms): 225 to 329 s each on 16 vCPUs (AMD EPYC).", "optB88-vdW single point on a slab in our DFT code, with a search for lower electronic states, 2 runs (106 to 112 atoms): 71 to 144 s each on 16 vCPUs (AMD EPYC, Intel Xeon).", "RPBE single point on a slab in our DFT code, with a search for lower electronic states, 2 runs (106 to 112 atoms): 48 to 65 s each on 16 vCPUs (AMD EPYC).", "rev-vdW-DF2 force constants of an adsorbate by finite differences in our DFT code (112 atoms): 1,316 s on 16 vCPUs (Intel Xeon)."]}